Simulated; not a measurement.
{"property": "binding energies and charge levels of a defect pair", "host": "zinc-blende ZnS", "formula": "ZnS", "space_group": "F-43m", "defect": "Ag on a site of Zn next to a vacancy of S", "symbol": "Ag_Zn–v_S", "method": "The defects' values and the gaps are calculated by DFT, and not measured. The main ones are the hybrid HSE06's, with r²SCAN's beside them where those were obtained. The program is the DFT code, a plane-wave PAW code, at 420 eV, with one mean-value k-point in each supercell. In every functional the cell is held at r²SCAN's lattice, and the host's sites and the distances between them are r²SCAN's. At each charge r²SCAN relaxed many starts in the small cell (sites, bonds made or broken, spins and random moves), and the best of those in the main cell. HSE06 then relaxed the best few at the charges that might be stable, with further starts where a carrier might settle on one atom. Charged cells have Kumagai and Oba's correction (Phys. Rev. B 89, 195205), by our own code, with the static permittivity. Band edges are the perfect crystal's in the same functional, a hybrid's from a coarse mesh plus r²SCAN's change to a fine one, and they aren't shifted to the measured gap. As a check of the size, r²SCAN's lowest structures were relaxed again in the large cell. There is no spin–orbit coupling, dispersion term or vibrational energy. Each run's spin is collinear and fixed. Open shells with no net spin were tried only on dangling bonds in a covalent crystal, or where some moments had turned over by themselves. Holes on separate anions were mostly tried only with parallel spins, so their net spin is undecided.", "known_error": "Against 60 measured levels of pairs, most of them in Si and none a deep one in an oxide, this method's HSE06 missed by 0.09 eV on average and by at most 0.42, so close levels or spins may be in the wrong order, and 14 of the 60 came out metastable or at or beyond a band's edge. Against 18 measured binding energies HSE06 missed by 0.21 eV on average and by at most 0.74, nearly always binding too strongly. Other functionals' values weren't checked against measurements. Levels in wide-gap oxides and nitrides are probably less sure, since they move with the share of exact exchange. The large cell moved about 95% of r²SCAN's levels and bindings by 0.09 eV or less, though it tends to move a layered host's further. Searching 61 defects again, with three times the random moves, found a lower state in HSE06 for 5 of them, by 0.2 to 0.5 eV, and at 7 of 183 stable charges.", "definitions": "The two parts are nearest neighbours of their kinds of site, and an interstitial lies beside its partner or on an atom beside it. A binding energy is the separate parts' energy less the pair's, so it's positive where they attract. At a fixed charge the parts share it in the cheapest way that their counted states allow, which may leave a hole (h⁺) or an electron (e⁻) to the crystal. At a given Fermi level each has its own stable charge, and electrons come and go at that level. A neutral defect is the lowest of its neutral state and its charged ones with their carriers given to the crystal, at the band's edge or self-trapped. Each charge has the lowest sites, shape and spin that were found for it, so a level may join states on unlike sites. Levels are thermodynamic. Stable charges, structures and unlabelled values are HSE06's. A level at or just beyond an edge is of a localised state, and may lie inside the real gap, above all where HSE06's is too narrow. Another functional's values are for the same charges, from its own valence band, and may lie outside its own gap. They're left out where no such state was obtained in it, or its lowest isn't counted. A state isn't counted if a carrier has over 30% of its weight spread on the far half of the atoms, so shallow, hydrogen-like levels are missing, and such a donor or acceptor shows as charged across the gap. Nor is one in which the host breaks down at an extreme charge, by joining its anions with more holes than the parts bring or by further atoms leaving their sites, though most that have a milder charge's shape do count, as do most pairs with v_O at +2. Such states weren't searched in full. A state's energy is its cell's less the perfect cell's, with its electrons exchanged at the valence band's top and no reservoir for its atoms. Its nearest atoms are in Å from its middle. An atom's moment is the spin in its share of the cell, which can be a neighbour's dangling bond's. A small v is a vacancy.", "notes_with_values_in_HSE06_unless_they_name_another_method": [], "band_gap_eV": {"HSE06": 3.37, "r2SCAN": 2.7}, "binding_energies": {"at_fixed_charge": [{"reaction": "Ag_Zn(-1) + v_S(+2) → Ag_Zn–v_S(+1)", "binding_eV": {"HSE06": 1.31, "r2SCAN": 1.26, "r2SCAN_in_the_large_cell": 1.25}}, {"reaction": "Ag_Zn(-1) + v_S(0) → Ag_Zn–v_S(-1)", "binding_eV": {"HSE06": 1.45, "r2SCAN": 1.56, "r2SCAN_in_the_large_cell": 1.56}}], "by_fermi_level_in_HSE06": [{"fermi_level": "the valence band's top", "reaction": "Ag_Zn(+1) + v_S(+2) + 2 e⁻ → Ag_Zn–v_S(+1)", "binding_eV": {"HSE06": 0.68}}, {"fermi_level": "mid-gap", "reaction": "Ag_Zn(-1) + v_S(0) → Ag_Zn–v_S(-1)", "binding_eV": {"HSE06": 1.45}}, {"fermi_level": "the conduction band's bottom", "reaction": "Ag_Zn(-1) + v_S(-2) → Ag_Zn–v_S(-1) + 2 e⁻", "binding_eV": {"HSE06": 0.94}}], "between_neutral_defects_in_HSE06": {"binding_eV": {"HSE06": 1.86}, "with_their_carriers_in_the_crystal": []}}, "stable_charges_in_HSE06": [1, -1], "charge_transition_levels": [{"transition": "(+1/-1)", "above_valence_band_eV": {"HSE06": 1.55, "r2SCAN": 1.02, "r2SCAN_in_the_large_cell": 1.01}, "below_conduction_band_in_HSE06_eV": 1.82}], "levels_of_metastable_charges_between": [{"transition": "(+1/0)", "above_valence_band_eV": {"HSE06": 2.09, "r2SCAN": 1.56}, "below_conduction_band_in_HSE06_eV": 1.28}, {"transition": "(0/-1)", "above_valence_band_eV": {"HSE06": 1.01, "r2SCAN": 0.48}, "below_conduction_band_in_HSE06_eV": 2.36}], "parts_alone": {"Ag_Zn": {"stable_charges_in_HSE06": [1, 0, -1], "charge_transition_levels": [{"transition": "(+1/0)", "above_valence_band_eV": {"HSE06": 0.03, "r2SCAN": -0.01, "r2SCAN_in_the_large_cell": -0.02}, "below_conduction_band_in_HSE06_eV": 3.34}, {"transition": "(0/-1)", "above_valence_band_eV": {"HSE06": 0.6, "r2SCAN": 0.4, "r2SCAN_in_the_large_cell": 0.39}, "below_conduction_band_in_HSE06_eV": 2.78}]}, "v_S": {"stable_charges_in_HSE06": [2, 0, -1, -2], "charge_transition_levels": [{"transition": "(+2/0)", "above_valence_band_eV": {"HSE06": 1.62, "r2SCAN": 1.17, "r2SCAN_in_the_large_cell": 1.16}, "below_conduction_band_in_HSE06_eV": 1.75}, {"transition": "(0/-1)", "above_valence_band_eV": {"HSE06": 3.1, "r2SCAN": 2.51, "r2SCAN_in_the_large_cell": 2.51}, "below_conduction_band_in_HSE06_eV": 0.27}, {"transition": "(-1/-2)", "above_valence_band_eV": {"HSE06": 3.14, "r2SCAN": 2.54, "r2SCAN_in_the_large_cell": 2.55}, "below_conduction_band_in_HSE06_eV": 0.24}], "levels_of_metastable_charges_between": [{"transition": "(+2/+1)", "above_valence_band_eV": {"HSE06": 2.04, "r2SCAN": 1.58, "r2SCAN_in_the_large_cell": 1.58}, "below_conduction_band_in_HSE06_eV": 1.34}, {"transition": "(+1/0)", "above_valence_band_eV": {"HSE06": 1.2, "r2SCAN": 0.76, "r2SCAN_in_the_large_cell": 0.75}, "below_conduction_band_in_HSE06_eV": 2.17}]}}, "states": [{"method": "HSE06", "charge": 2, "stable_for_fermi_levels_eV": null, "net_spin_μB": 1, "structure": "One Ag lies 0.48 Å from a 4-fold site of Zn, with 3 S at 2.35 to 2.44 Å. A 4-fold site of S is empty, 2.79 Å from the Ag. Its largest moments, in μB, are 0.26 on S, 0.20 on Ag, 0.12 on S and 0.12 on S.", "energy_eV": {"HSE06": -3369.281}, "of_which_Kumagai_Oba_correction_eV": 0.498}, {"method": "HSE06", "charge": 1, "stable_for_fermi_levels_eV": [0.0, 1.55], "net_spin_μB": 0, "structure": "One Ag lies 0.33 Å from a 4-fold site of Zn, with 3 S at 2.41 Å. A 4-fold site of S is empty, 2.66 Å from the Ag.", "energy_eV": {"HSE06": -3369.427}, "of_which_Kumagai_Oba_correction_eV": 0.116, "nearest_atoms": ["Ag 0.77 0.77 -0.77", "S -0.91 2.00 -1.99", "S 1.99 -0.91 -1.99", "S 1.99 1.99 0.91", "Zn -2.43 -2.43 -0.93", "Zn 0.93 -2.43 2.43", "Zn -2.43 0.93 2.43"]}, {"method": "HSE06", "charge": 0, "stable_for_fermi_levels_eV": null, "net_spin_μB": 1, "structure": "One Ag lies 0.88 Å from a 4-fold site of Zn, with 3 S at 2.66 Å and 3 Zn at 3.18 Å. A 4-fold site of S is empty, 1.45 Å from the Ag. Its largest moments, in μB, are 0.25 on Ag, 0.15 on Zn, 0.15 on Zn and 0.15 on Zn.", "energy_eV": {"HSE06": -3367.334}, "of_which_Kumagai_Oba_correction_eV": 0}, {"method": "HSE06", "charge": -1, "stable_for_fermi_levels_eV": [1.55, 3.37], "net_spin_μB": 0, "structure": "One Ag lies between the sites, with 3 Zn at 2.70 Å and 3 S at 2.72 Å. A 4-fold site of S is empty, 1.31 Å from the Ag. A 4-fold site of Zn is empty, 1.02 Å from the Ag. The two empty sites are 2.33 Å apart.", "energy_eV": {"HSE06": -3366.321}, "of_which_Kumagai_Oba_correction_eV": 0.155, "nearest_atoms": ["Ag 0.06 0.06 -0.06", "Zn 0.45 -1.83 1.83", "Zn -1.83 0.45 1.83", "Zn -1.83 -1.83 -0.45", "S 1.90 1.90 0.69", "S -0.69 1.90 -1.90", "S 1.90 -0.69 -1.90"]}, {"method": "HSE06", "charge": -2, "stable_for_fermi_levels_eV": null, "net_spin_μB": 1, "structure": "One Ag lies between the sites, with 3 Zn at 2.64 to 2.66 Å and 3 S at 2.70 to 2.82 Å. A 4-fold site of S is empty, 1.32 Å from the Ag. A 4-fold site of Zn is empty, 1.02 Å from the Ag. The two empty sites are 2.33 Å apart. Of the host's other atoms, these have drawn together: Zn–Zn from 3.81 to 2.71 Å. Its largest moments, in μB, are 0.25 on Zn, 0.12 on Zn, 0.11 on Ag and 0.11 on Zn.", "energy_eV": {"HSE06": -3362.468}, "of_which_Kumagai_Oba_correction_eV": 0.584}], "search": {"charges_tried": [-3, -2, -1, 0, 1, 2, 3], "r2SCAN_relaxations_in_the_small_cell": 318, "r2SCAN_relaxations_in_the_main_cell": 33, "HSE06_relaxations": 11}, "host_crystal": {"lattice": "relaxed in r²SCAN", "primitive_cell_Å": ["2.6945 -2.6945 0.0000", "-2.6945 0.0000 -2.6945", "2.6945 2.6945 0.0000"], "atoms_Å": ["Zn 0.0000 0.0000 0.0000", "S 1.3472 -1.3472 -1.3472"], "static_permittivity_in_r2SCAN_xx_yy_zz": [8.5, 8.5, 8.5], "supercells": {"small": {"atoms": 64, "nearest_image_Å": 10.8}, "main": {"atoms": 216, "nearest_image_Å": 16.2, "matrix": [[-3, 0, 3], [-3, 0, -3], [-3, -6, -3]], "k_point": [0.23, -0.23, -0.25]}, "large": {"atoms": 512, "nearest_image_Å": 21.6}}}, "run_times": ["search of many r²SCAN relaxations, four at a time, in the small cell, 12 runs (63 to 64 atoms): 559 to 1,239 s each on 16 vCPUs (AMD EPYC).", "r²SCAN relaxation, in the main cell, 35 runs: 4 to 13 s each on one H100.", "HSE06 band edges, in the primitive cell (2 atoms): 10 s on 32 vCPUs (AMD EPYC).", "r²SCAN band edges, in the primitive cell, 2 runs (2 atoms): 5 to 21 s each on 32 vCPUs (AMD EPYC).", "HSE06 relaxation, in the main cell, 12 runs: 10 to 36 s each on one H100.", "r²SCAN relaxation, in the large cell, 4 runs: 10 to 31 s each on one H100."]}